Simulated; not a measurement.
{"formula": "RhPS", "space_group": "Pca2_1", "property": "elastic stiffness", "method": {"name": "r²SCAN, from the stresses under strains of about 1% with the atoms relaxed, at 0 K", "program": "dft", "known_error": "In our tests of r²SCAN on semiconductors and insulators without moments, the bulk modulus was typically 6% from the measured one (167 crystals), and the shear modulus 4%, mostly too high (57)."}, "notes": ["The constants are the independent ones, in Voigt's notation, with x along a and y in the plane of a and b.", "The first three moduli are a polycrystal's, as Hill's means of Reuss's and Voigt's bounds, and they give the sound speeds and the Debye temperature. The hydrostatic bulk modulus is a single crystal's, in the limit of zero pressure. The minimum conductivity is Cahill's estimate of what vibrations alone would carry in the same solid fully disordered, at high temperature, and isn't the crystal's.", "An elastically stable crystal can still have unstable vibrations.", "The remaining notes are on the crystal's structure and ground state.", "The gap in r²SCAN is typically 20 to 30% too narrow, by our tests."], "structure": {"cell": {"a": 5.661, "b": 5.698, "c": 5.641}, "sites": [["Rh", "4a", 0.0091, 0.2408, 0], ["P", "4a", 0.1094, 0.1342, 0.387], ["S", "4a", 0.1096, 0.6431, 0.1043]], "relaxed_in": "r²SCAN", "starting_structure": "a calculated one from the Open Quantum Materials Database"}, "values": {"bulk_modulus_GPa": 170, "shear_modulus_GPa": 113, "young_modulus_GPa": 278, "poisson_ratio": 0.23, "elastically_stable": true, "elastic_constants_GPa": {"C11": 382, "C12": 66.7, "C13": 69.0, "C22": 362, "C23": 65.1, "C33": 389, "C44": 90.7, "C55": 91.2, "C66": 92.3}, "density_g_per_cm3": 6.06, "hydrostatic_bulk_modulus_GPa": 170, "bulk_modulus_bounds_GPa": [170, 171], "shear_modulus_bounds_GPa": [109, 117], "universal_anisotropy_index": 0.35, "bulk_over_shear_modulus": 1.51, "young_moduli_along_x_y_z_GPa": [361, 343, 369], "linear_compressibilities_along_x_y_z_per_TPa": [1.92, 2.07, 1.88], "longitudinal_sound_speed_km_per_s": 7.28, "transverse_sound_speed_km_per_s": 4.32, "mean_sound_speed_km_per_s": 4.79, "debye_temperature_K": 576, "minimum_lattice_thermal_conductivity_W_per_m_K": 1.4}, "measured": ["Measured on RhPS (pyrite type): density 6.14 g/cm³ (298 K, X-ray density)."], "ground_state": {"method": "r²SCAN", "program": "dft", "energy_above_hull_meV_per_atom": 0, "magnetic_order": "none"}, "run_times": {"this_property": ["r²SCAN relaxation in a fixed cell for the elastic constants, 6 runs (12 atoms, 96 k-points): from 13 s to 31 s (both of those: 5 steps) on 16 vCPUs (Intel Xeon), summing to 1.8 min."]}}